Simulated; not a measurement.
{"formula": "AgGa2AsSe2", "space_group": "I-4m2", "property": "band gap under pressure", "method": {"name": "r²SCAN+rVV10, from cells of slightly less and more volume with the shape and atoms relaxed, at 0 K", "program": "dft", "known_error": "In our tests of r²SCAN on nine mostly stiff crystals without moments, the gap's dE/d ln V was on average 1.0 eV from the measured one and its dE/dP 7 meV per GPa, though a soft crystal's error per GPa can be many times that."}, "notes": ["The remaining notes are on the crystal's structure and ground state.", "r²SCAN+rVV10 puts Cu's and Ag's filled d levels too high, so such a compound's gap is typically 0.6 to 1.1 eV too narrow, and can close."], "values": {"gap_slope_with_pressure_meV_per_GPa": 53.0, "gap_slope_with_log_volume_eV": -3.43, "least_direct_gap_slope_with_log_volume_eV": -3.43, "hydrostatic_bulk_modulus_GPa": 64.6}, "structure": {"cell": {"a": 3.963, "c": 18.236}, "sites": [["Ag", "2a", 0, 0, 0], ["Ga", "4e", 0, 0, 0.3273], ["As", "2c", 0, 0.5, 0.25], ["Se", "4f", 0, 0.5, 0.5946]], "relaxed_in": "r²SCAN+rVV10", "starting_structure": "a calculated one, made by putting other elements into a structure from the Materials Project or the Crystallography Open Database and relaxing it with the learned potential PET-OMat"}, "ground_state": {"method": "r²SCAN+rVV10", "program": "dft", "energy_above_hull_meV_per_atom": 24, "band_gap_eV": 0.37, "magnetic_order": "none"}, "notes_on_the_results": {"notes": ["With 1% less and more volume (steps of 0.01 in ln V), and the shape and atoms relaxed, the pressure changes by +0.66 and −0.63 GPa, which is a bulk modulus of 64.6 GPa. Each 1% of volume changes a by 0.36% and c by 0.28%.", "The r²SCAN+rVV10 gap changes by +34 meV when squeezed and by −34 meV when stretched, so dE/d ln V is −3.43 eV and dE/dP is 53.0 meV per GPa.", "The gap stays direct, so the least direct gap has nearly the same slope."]}, "run_times": {"this_property": ["r²SCAN+rVV10 relaxation in a fixed cell, 5 runs (6 atoms, 256 k-points): from 17 s (1 step) to 45 s (4 steps) on 4 vCPUs (AMD EPYC), summing to 2.8 min.", "r²SCAN+rVV10 single point with band energies, 3 runs (6 atoms, bands at 29 k-points): from 13 s (144 k-points) to 19 s (243 k-points) on 4 vCPUs (AMD EPYC), summing to 50 s.", "Together these used 14 vCPU-minutes."]}}